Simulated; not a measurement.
{"series": "Ions by the loss of Cl from SiFCl2X, in the gas", "what_changes": "the ligand X", "about": "These values are gathered from the members' own records, and the series may have further members that aren't given here. A pair of members is compared in the methods that have both. The methods disagree on it if two put it in opposite orders, each by more than any stated margin, and it's otherwise too close to tell if one is within that margin. Signs are counted likewise. A percentage is null where the mean size is within the margin. Agreement between methods doesn't show that they're right.", "quantities": [{"quantity": "the threshold at 0 K of dissociative attachment, with the electron on what is lost, in eV", "methods_and_checks": ["A threshold is the least energy that an electron has to bring for the parts at rest, with no barrier or resonance calculated, and a negative one means that the step gives out energy. Single points in PySCF, in a triple-zeta basis with diffuse functions (quadruple zeta for CCSD(T)), on ωB97X-D3(BJ) structures, with a shared spin–orbit shift and, unless the value is vertical, zero-point energy. A member may never have been made. Each ion has the lowest form that any start reached. Other isomers weren't searched for, and may lie lower. Thresholds of attachment aren't checked against measurements."], "members": [{"member": "e⁻ + SiHFCl2 → SiHFCl + Cl⁻ (X = H)", "ωB97M-V": 1.35, "PBE0-D3(BJ)": 1.24, "r²SCAN-D4": 1.19, "B2GP-PLYP-D3(BJ)": 1.29, "CCSD(T)": 1.36}, {"member": "e⁻ + SiFCl2Br → SiFClBr + Cl⁻ (X = Br)", "ωB97M-V": 1.22, "PBE0-D3(BJ)": 1.1, "r²SCAN-D4": 1.04, "B2GP-PLYP-D3(BJ)": 1.15, "CCSD(T)": 1.23}, {"member": "e⁻ + SiFCl2I → SiFClI + Cl⁻ (X = I)", "ωB97M-V": 1.14, "PBE0-D3(BJ)": 1.03, "r²SCAN-D4": 0.97, "B2GP-PLYP-D3(BJ)": 1.07, "CCSD(T)": 1.15}], "agreement": {"margin": 0.05, "all methods": {"on_each_member's_sign": {"agree": 3, "disagree": 0}, "on_each_pair's_order": {"agree": 3, "disagree": 0}}, "PBE0-D3(BJ) against ωB97M-V": {"on_each_member's_sign": {"agree": 3, "disagree": 0}, "on_each_pair's_order": {"agree": 3, "disagree": 0}, "mean_difference": -0.113, "mean_absolute_difference_as_percent_of_the_mean_size": 9.2, "mean_absolute_difference_in_changes_between_members_as_percent_of_their_mean_size": 4.8}, "r²SCAN-D4 against ωB97M-V": {"on_each_member's_sign": {"agree": 3, "disagree": 0}, "on_each_pair's_order": {"agree": 3, "disagree": 0}, "mean_difference": -0.17, "mean_absolute_difference_as_percent_of_the_mean_size": 13.7, "mean_absolute_difference_in_changes_between_members_as_percent_of_their_mean_size": 9.5}, "B2GP-PLYP-D3(BJ) against ωB97M-V": {"on_each_member's_sign": {"agree": 3, "disagree": 0}, "on_each_pair's_order": {"agree": 3, "disagree": 0}, "mean_difference": -0.0667, "mean_absolute_difference_as_percent_of_the_mean_size": 5.4, "mean_absolute_difference_in_changes_between_members_as_percent_of_their_mean_size": 4.8}, "CCSD(T) against ωB97M-V": {"on_each_member's_sign": {"agree": 3, "disagree": 0}, "on_each_pair's_order": {"agree": 3, "disagree": 0}, "mean_difference": 0.01, "mean_absolute_difference_as_percent_of_the_mean_size": 0.8, "mean_absolute_difference_in_changes_between_members_as_percent_of_their_mean_size": 0.0}}}, {"quantity": "the threshold at 0 K of dissociative ionisation, in eV", "methods_and_checks": ["A threshold is the least energy that an electron has to bring for the parts at rest, with no barrier or resonance calculated, and a negative one means that the step gives out energy. Single points in PySCF, in a triple-zeta basis with diffuse functions (quadruple zeta for CCSD(T)), on ωB97X-D3(BJ) structures, with a shared spin–orbit shift and, unless the value is vertical, zero-point energy. A member may never have been made. Each ion has the lowest form that any start reached. Other isomers weren't searched for, and may lie lower. The check that follows covers only the members that are marked as within it. On 16 measured thresholds of dissociative ionisation (of halomethanes, three hydrides and three carbonyls), ωB97M-V is off by a mean of 0.25 eV (2.1%), which passes the limit of 3% that was set beforehand, as do its trends."], "members": [{"member": "e⁻ + SiHFCl2 → SiHFCl⁺ + Cl + 2 e⁻ (X = H)", "ωB97M-V": 12.85, "PBE0-D3(BJ)": 12.9, "r²SCAN-D4": 12.94, "B2GP-PLYP-D3(BJ)": 12.8, "CCSD(T)": 12.89}, {"member": "e⁻ + SiFCl2Br → SiFClBr⁺ + Cl + 2 e⁻ (X = Br)", "ωB97M-V": 12.74, "PBE0-D3(BJ)": 12.75, "r²SCAN-D4": 12.77, "B2GP-PLYP-D3(BJ)": 12.66, "CCSD(T)": 12.75}, {"member": "e⁻ + SiFCl2I → SiFClI⁺ + Cl + 2 e⁻ (X = I)", "ωB97M-V": 12.48, "PBE0-D3(BJ)": 12.46, "r²SCAN-D4": 12.48, "B2GP-PLYP-D3(BJ)": 12.37, "CCSD(T)": 12.45}], "agreement": {"margin": 0.05, "all methods": {"on_each_member's_sign": {"agree": 3, "disagree": 0}, "on_each_pair's_order": {"agree": 3, "disagree": 0}}, "PBE0-D3(BJ) against ωB97M-V": {"on_each_member's_sign": {"agree": 3, "disagree": 0}, "on_each_pair's_order": {"agree": 3, "disagree": 0}, "mean_difference": 0.0133, "mean_absolute_difference_as_percent_of_the_mean_size": 0.2, "mean_absolute_difference_in_changes_between_members_as_percent_of_their_mean_size": 18.9}, "r²SCAN-D4 against ωB97M-V": {"on_each_member's_sign": {"agree": 3, "disagree": 0}, "on_each_pair's_order": {"agree": 3, "disagree": 0}, "mean_difference": 0.04, "mean_absolute_difference_as_percent_of_the_mean_size": 0.3, "mean_absolute_difference_in_changes_between_members_as_percent_of_their_mean_size": 24.3}, "B2GP-PLYP-D3(BJ) against ωB97M-V": {"on_each_member's_sign": {"agree": 3, "disagree": 0}, "on_each_pair's_order": {"agree": 3, "disagree": 0}, "mean_difference": -0.08, "mean_absolute_difference_as_percent_of_the_mean_size": 0.6, "mean_absolute_difference_in_changes_between_members_as_percent_of_their_mean_size": 16.2}, "CCSD(T) against ωB97M-V": {"on_each_member's_sign": {"agree": 3, "disagree": 0}, "on_each_pair's_order": {"agree": 3, "disagree": 0}, "mean_difference": 0.00667, "mean_absolute_difference_as_percent_of_the_mean_size": 0.2, "mean_absolute_difference_in_changes_between_members_as_percent_of_their_mean_size": 18.9}}}, {"quantity": "the threshold at 0 K of dissociative attachment, with the electron on what remains, in eV", "methods_and_checks": ["A threshold is the least energy that an electron has to bring for the parts at rest, with no barrier or resonance calculated, and a negative one means that the step gives out energy. Single points in PySCF, in a triple-zeta basis with diffuse functions (quadruple zeta for CCSD(T)), on ωB97X-D3(BJ) structures, with a shared spin–orbit shift and, unless the value is vertical, zero-point energy. A member may never have been made. Each ion has the lowest form that any start reached. Other isomers weren't searched for, and may lie lower. Thresholds of attachment aren't checked against measurements."], "members": [{"member": "e⁻ + SiHFCl2 → SiHFCl⁻ + Cl (X = H)", "ωB97M-V": 2.78, "PBE0-D3(BJ)": 2.81, "r²SCAN-D4": 2.91, "B2GP-PLYP-D3(BJ)": 2.83, "CCSD(T)": 2.82}, {"member": "e⁻ + SiFCl2Br → SiFClBr⁻ + Cl (X = Br)", "ωB97M-V": 1.8, "PBE0-D3(BJ)": 1.85, "r²SCAN-D4": 1.95, "B2GP-PLYP-D3(BJ)": 1.85, "CCSD(T)": 1.87}, {"member": "e⁻ + SiFCl2I → SiFClI⁻ + Cl (X = I)", "ωB97M-V": 1.63, "PBE0-D3(BJ)": 1.69, "r²SCAN-D4": 1.77, "B2GP-PLYP-D3(BJ)": 1.68, "CCSD(T)": 1.69}], "agreement": {"margin": 0.05, "all methods": {"on_each_member's_sign": {"agree": 3, "disagree": 0}, "on_each_pair's_order": {"agree": 3, "disagree": 0}}, "PBE0-D3(BJ) against ωB97M-V": {"on_each_member's_sign": {"agree": 3, "disagree": 0}, "on_each_pair's_order": {"agree": 3, "disagree": 0}, "mean_difference": 0.0467, "mean_absolute_difference_as_percent_of_the_mean_size": 2.3, "mean_absolute_difference_in_changes_between_members_as_percent_of_their_mean_size": 2.6}, "r²SCAN-D4 against ωB97M-V": {"on_each_member's_sign": {"agree": 3, "disagree": 0}, "on_each_pair's_order": {"agree": 3, "disagree": 0}, "mean_difference": 0.14, "mean_absolute_difference_as_percent_of_the_mean_size": 6.8, "mean_absolute_difference_in_changes_between_members_as_percent_of_their_mean_size": 1.7}, "B2GP-PLYP-D3(BJ) against ωB97M-V": {"on_each_member's_sign": {"agree": 3, "disagree": 0}, "on_each_pair's_order": {"agree": 3, "disagree": 0}, "mean_difference": 0.05, "mean_absolute_difference_as_percent_of_the_mean_size": 2.4, "mean_absolute_difference_in_changes_between_members_as_percent_of_their_mean_size": 0.0}, "CCSD(T) against ωB97M-V": {"on_each_member's_sign": {"agree": 3, "disagree": 0}, "on_each_pair's_order": {"agree": 3, "disagree": 0}, "mean_difference": 0.0567, "mean_absolute_difference_as_percent_of_the_mean_size": 2.7, "mean_absolute_difference_in_changes_between_members_as_percent_of_their_mean_size": 2.6}}}]}